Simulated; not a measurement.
{"formula": "MoRhPt2", "space_group": "I-4m2", "property": "optical response and colour of a metal", "method": {"name": "r²SCAN", "program": "dft", "known_error": "In our tests on 21 metals, its reflectance near 633 nm missed the measured one by 4 percentage points in the median, but by 19 to 28 in copper, TiN and AuAl₂, and in an earlier test by 38 in VN."}, "notes": ["The spectrum is that of independent particles, without local fields or spin–orbit coupling. The free electrons' damping isn't calculated, but taken as 0.1 eV. The transitions between bands are smeared by 0.1 eV, and their lifetimes, which would smooth peaks and dips, are left out.", "A reflectance is a flat surface's at normal incidence, and the colour is that of its mirror reflection in daylight. They and ε are means over polarisations. The film is free-standing and has that mean ε, and the sunlight is AM1.5G. The sphere is far smaller than the wavelength, and a value for a range is a mean over photon energy.", "The lowest plasmon is taken as the first energy at which ε₁ rises through zero with an ε₂ under 2, or under 5 if that zero is sharp."], "values": {"unscreened_plasma_energy_of_free_electrons_eV": 5.35, "least_unscreened_plasma_energy_over_polarisations_eV": 4.96, "polarisation_of_plasmon_and_onset": "across c", "lowest_plasmon_eV": null, "interband_onset_eV": null, "reflectance_percent": {"450 nm": 69, "550 nm": 69, "633 nm": 71, "650 nm": 70}, "permittivity_at_633_nm": {"ε1": -5.1, "ε2": 63}, "interband_ε2": {"0.5 eV": 71, "0.75 eV": 61, "1 eV": 50, "1.25 eV": 46, "1.5 eV": 49, "2 eV": 59, "3 eV": 31, "5 eV": 6.7}, "plasmonic_quality_−ε1/ε2_at_633_nm": 0.08, "colour_CIELAB": {"L*": 87, "a*": 1, "b*": 0, "C*": 1}, "sunlight_absorbed_by_an_opaque_piece_percent": 31, "daylight_through_a_10_nm_film_percent": 7, "width_of_hyperbolic_range_eV": 0.0, "absorption_of_a_small_sphere_in_water_um2_per_um3": {"400 to 700 nm": 6.2, "700 to 1350 nm": 2.5}, "mean_interband_ε2_from_800_to_2500_nm": 54}, "structure": {"cell": {"a": 3.892, "c": 7.818}, "sites": [["Mo", "2a", 0, 0, 0], ["Rh", "2c", 0, 0.5, 0.25], ["Pt", "2b", 0, 0, 0.5], ["Pt", "2d", 0, 0.5, 0.75]], "relaxed_in": "r²SCAN", "starting_structure": "a calculated one from the Alexandria database"}, "ground_state": {"method": "r²SCAN", "program": "dft", "energy_above_hull_meV_per_atom": 40, "magnetic_order": "none"}, "notes_on_the_results": {"notes": ["The free electrons' plasma energy is 5.35 eV (5.5 across c and 5.0 along c). The plasmon is given for light polarised across c, where the crystal conducts best. That polarisation's ε₁ first rises through zero at 1.20 eV, but with an ε₂ of 50 that is too damped to count as a plasmon. That polarisation has no plasmon up to 24 eV.", "Up to 8 eV, the mean ε₂ of the transitions between bands has a local peak of 65 at 1.9 eV. For light polarised across c, the ε₂ of the transitions between bands is already over 1 at 0.3 eV, the lowest energy that is looked at, so no onset is given.", "At 633 nm, depending on the polarisation, it reflects 69% across c and 74% along c, a contrast of 5 points.", "The absorption of a small sphere of it in water has no strong, clear peak between 0.5 and 5 eV, but rises to 61 μm² per μm³ by 5 eV. The sphere's plasmon needs ε₁ near −3.5 and a small ε₂.", "From 0.73 eV to 1.19 eV, ε₁ is negative for one polarisation and positive for another, and that is the widest of several such stretches. But to count as hyperbolic it has to be larger in size than ε₂ in both, and no such range is 0.05 eV wide. Within that stretch it comes nearest at 0.80 eV, where ε is −19 + 74i across c and 11 + 41i along c."]}, "run_times": {"this_property": ["r²SCAN single point with independent-particle optics (4 atoms, 972 k-points, 486-point k-mesh for the optics, 74 bands, k·p interpolation between the k-points): 51 s on 4 vCPUs (AMD EPYC)."]}}